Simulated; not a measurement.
{"formula": "TiPt2Zn2", "space_group": "C2/m", "property": "plasma frequency and Fermi velocity", "method": {"name": "r²SCAN", "program": "The DFT code and BoltzTraP2 26.3.1", "known_error": "In our tests on 28 metals, its plasma frequencies missed the measured ones by 13% in the median and were mostly too high, most of all in the magnets Fe and FeSn, at 1.7 and 2.6 times the measured."}, "notes": ["BoltzTraP2 interpolated the bands from 746 irreducible k-points. The sums over the Fermi surface are at 300 K, without spin–orbit coupling. The plasma frequency is Drude's, unscreened. All electrons are taken to have one mean free path λ, which isn't calculated. Correlations that make electrons heavier are left out."], "values": {"plasma_frequency_eV": 3.99, "rms_fermi_velocity_1e5_m_per_s": 4.46, "resistivity_times_mean_free_path_1e-16_ohm_m2": 15.1, "lowest_plasma_frequency_eV": 2.86, "highest_plasma_frequency_eV": 4.51, "resistivity_times_mean_free_path_along_best_axis_1e-16_ohm_m2": 12.4, "resistivity_times_mean_free_path_along_worst_axis_1e-16_ohm_m2": 25.6}, "structure": {"cell": {"a": 8.415, "b": 3.885, "c": 6.118, "beta": 132.91}, "sites": [["Ti", "2a", 0, 0, 0], ["Pt", "4i", 0.4102, 0, 0.1961], ["Zn", "4i", 0.1921, 0, 0.5997]], "relaxed_in": "r²SCAN", "starting_structure": "a calculated one from the Alexandria database"}, "ground_state": {"method": "r²SCAN", "program": "dft", "energy_above_hull_meV_per_atom": 79, "magnetic_order": "none"}, "notes_on_the_results": {"notes": ["The plasma frequency is 4.51 eV at 6° from the normal to the ab plane, 4.37 along b and 2.86 at 6° from a, with a root mean square of 3.99. On their own k-mesh, these sums have 0.45 states per eV and atom at the Fermi level.", "The resistivity times λ is 12.4 × 10⁻¹⁶ Ω m² at 12° from the normal to the ab plane, 12.7 along b and 25.6 at 12° from a, with a harmonic mean of 15.1."]}, "run_times": {"this_property": ["r²SCAN single point with band energies, 2 runs (5 atoms, 640 k-points): 20 s (bands at 295 k-points) and 23 s (bands at 320 k-points) on 4 vCPUs (AMD EPYC).", "r²SCAN single point with band energies (5 atoms, 640 k-points, bands at 746 k-points): 8 s on 16 vCPUs (AMD EPYC).", "BoltzTraP2, band interpolation and Boltzmann transport, 2 runs (5 atoms, 5 bands): 5 s (295 irreducible k-points) and 10 s (746 irreducible k-points) on 4 vCPUs (AMD EPYC).", "Together these used 6.0 vCPU-minutes."]}}